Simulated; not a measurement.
{"formula": "TaRhSn", "space_group": "F-43m", "property": "second-order optical susceptibility", "method": {"name": "r²SCAN perturbation theory to third order, for the electrons at low frequency with the ions held", "program": "The DFT code, with our own scripts for the figures over directions", "known_error": "In our tests on CdTe, ZnGeP₂, GaAs and ZnO, whose gaps in r²SCAN are under 1.5 eV, the largest entries were 1.2, 1.2, 1.35 and 3.2 times those measured with infrared light (ZnO's by Zu et al., arXiv:2304.14532), and a smaller entry was far rougher."}, "notes": ["The response has local fields but no excitons, and keeps r²SCAN's own gap, which is about 1.2 eV on its k-mesh, though a mesh can miss the band edges.", "d is half of χ⁽²⁾, in Voigt's notation with x, y and z along a, b and c. Symmetry, and Kleinman's at low frequency, gives the entries that aren't listed, and all change sign in the inverted crystal.", "A powder's d is Kurtz and Perry's root mean square over orientations, which ignores phase matching. The largest d is a size, without its sign.", "A direction in square brackets is a lattice vector's.", "The values leave out spin–orbit coupling.", "The remaining notes are on the crystal's structure and ground state.", "In an intermetallic compound, boride, carbide or silicide of a transition metal, the gap in r²SCAN can be too wide as well as too narrow.", "With spin–orbit coupling a gap in r²SCAN is usually too narrow, so it needn't be nearer the real one than the gap without."], "structure": {"cell": {"a": 6.155}, "sites": [["Ta", "4a", 0, 0, 0], ["Rh", "4c", 0.25, 0.25, 0.25], ["Sn", "4b", 0.5, 0.5, 0.5]], "relaxed_in": "r²SCAN", "starting_structure": "a calculated one from the Materials Project"}, "values": {"powder_d_pm_per_V": 68.8, "largest_d_with_pump_and_harmonic_polarised_alike_pm_per_V": 94.0, "light_polarised_for_that_d": "along [111]", "d_pm_per_V": {"d14": 81.4}, "refractive_index": 4.281, "miller_ratio_pm_per_V": 0.013}, "ground_state": {"method": "r²SCAN", "program": "dft", "energy_above_hull_meV_per_atom": 0, "magnetic_order": "none"}, "notes_on_the_results": {"notes": ["Miller's ratio is the powder's d over the cube of the mean linear susceptibility. The run bounds its own numerical error at 0.39 pm/V in an entry of d."]}, "run_times": {"this_property": ["r²SCAN DFPT Raman tensors and χ⁽²⁾ with their ground state (3 atoms, 6×6×6 k-mesh, 10×10×10 k-mesh for the density and further k-points of its own for the field's response): 40 s on 16 vCPUs (AMD EPYC)."]}}